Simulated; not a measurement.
{"material": "GdSi on 3C-SiC(001)", "family": "contacts to silicon carbide", "design": {"semiconductor": "3C-SiC", "face": "(001)", "contact": "GdSi"}, "name": "GdSi on 3C-SiC(001)", "semiconductor": "3C-SiC", "semiconductor_face": "(001)", "contact": "GdSi", "contact_structure": "FeB type", "contact_space_group": "Pnma", "spin": "none, so any magnetic order is left out", "terminating_element": null, "segregated_element": null, "method": "Periodic cells of alternating semiconductor and contact, each with two interfaces and its own orientation of the contact, which takes the strain. The learned potential PET-MAD chose each cell's endings and arrangement. Our DFT code then relaxed all but the semiconductor's middle in r²SCAN (PAW, 480 eV). A barrier joins r²SCAN's Fermi level to the bulk's HSE06 band edges through the electrostatic potential in that middle, with spin–orbit coupling in the valence edge. It and the interface energy are means of the cell's two interfaces. The interface energy is against the bulk semiconductor and the strained contact, whose strain energy is the learned potential's, at the chemical potentials given, which are in the middle of any range that is left free, and against the pure element for any added atoms. That with no reservoir has each cell at the potentials that favour it least, of those that the two crystals allow. A relaxation has settled once its forces are under 0.12 eV/Å and the next step promises under 0.03 eV, or once they are under 0.35 eV/Å and two steps have gained under 0.03 eV.", "check_against_measurements": {"summary": "This method failed its comparison with measurements on such contacts. Against 8 published barriers of cleanly laid or reacted contacts on bare 6H-SiC, it was 0.39 eV off (root mean square), and 0.18 eV too high on average. Seven more, on oxygen-covered 3C-SiC, were 0.71 eV too low. Over all 15, the difference between two contacts was 0.51 eV off, which is worse than the 0.41 eV of predicting none, and had the right sign in only 12 of 23 pairs that differ by 0.2 eV or more. Most compounds, and interface energies, are unchecked. The calculated gaps are 0.11 to 0.14 eV under the measured ones in Hara's thesis (Kyoto University). So these values are this method's, and aren't known to be a real contact's.", "properties": {}}, "known_limit": "Where our DFT code holds a lanthanide's 4f shell in the core, it uses pslibrary's PAW files with an added f projector. That projector was set by agreement with VASP, so a repeat in VASP isn't wholly independent.", "notes": ["the 4f electrons of Gd are held in the core, as for a trivalent atom", "every interface is clean and at 0 K; the search lets the outer 3 to 4 Å of each crystal mix, which for a reactive metal can take up most or all of the contact, as that may be only 11 Å thick", "the search is short and can miss the lowest arrangement, and the barriers have no image lowering or band bending", "the k-mesh is shifted to leave out the zone's centre, so states at a band's very edge aren't sampled; a negative barrier means that the Fermi level lies in the band, and its size is rough", "VASP supplied the band edges' small steps from the k-mesh to the true extrema, and the spin–orbit shift", "the learned potential was given Y in place of Gd"], "electron_barrier_eV": 0.5, "hole_barrier_eV": 1.73, "hse06_band_gap_eV": 2.22, "interface_energy_J_per_m2": 1.95, "interface_energy_with_no_reservoir_J_per_m2": 2.27, "values_are": "means over the cells", "cells_without_a_result": 0, "barrier_standard_error_eV": 0.19, "barrier_standard_error_is": "from the 0.27 eV by which such a contact's cells usually scatter", "chemical_potentials_against_the_elements_eV": {"Si": -0.36, "C": -0.36, "Gd": -1.45}, "cells": [{"contact_face": "(100)", "contact_strains_percent": [4.6, -4.8], "area_angstrom2": 66.3, "formula": "C63Gd24Si97", "electron_barrier_eV": 0.32, "hole_barrier_eV": 1.9, "interface_energy_J_per_m2": 2.13, "rough_electron_barriers_at_the_semiconductors_upper_and_lower_faces_from_the_field_in_its_middle_eV": [0.46, 0.18], "k_mesh": [4, 4, 1], "largest_force_eV_per_angstrom": 0.066, "relaxation_settled": true, "thickest_mixed_layer_angstrom": 0.0, "contact_atoms": 52, "contact_atoms_over_3.6_angstrom_from_the_semiconductors": 36, "structure_from_the_learned_potential": {"lattice_angstrom": [[3.079, 6.157, 0.0], [-9.236, 3.079, 0.0], [2.435, -1.345, 38.729]], "species": ["Gd", "Gd", "Gd", "Gd", "Gd", "Gd", "Si", "Si", "Si", "Si", "Si", "Si", "Si", "Si", "Si", "Si", "Si", "Si", "C", "C", "C", "C", "C", "C", "C", "Si", "Si", "Si", "Si", "Si", "Si", "Si", "C", "C", "C", "C", "C", "C", "C", "Si", "Si", "Si", "Si", "Si", "Si", "Si", "C", "C", "C", "C", "C", "C", "C", "Si", "Si", "Si", "Si", "Si", "Si", "Si", "C", "C", "C", "C", "C", "C", "C", "Si", "Si", "Si", "Si", "Si", "Si", "Si", "C", "C", "C", "C", "C", "C", "C", "Si", "Si", "Si", "Si", "Si", "Si", "Si", "C", "C", "C", "C", "C", "C", "C", "Si", "Si", "Si", "Si", "Si", "Si", "Si", "C", "C", "C", "C", "C", "C", "C", "Si", "Si", "Si", "Si", "Si", "Si", "Si", "C", "C", "C", "C", "C", "C", "C", "Si", "Si", "Si", "Si", "Si", "Si", "Si", "C", "C", "C", "C", "C", "C", "C", "Si", "Si", "Si", "Si", "Si", "Si", "Si", "Si", "Si", "Si", "Si", "Gd", "Gd", "Gd", "Gd", "Gd", "Gd", "Si", "Si", "Si", "Si", "Si", "Si", "Gd", "Gd", "Gd", "Gd", "Gd", "Gd", "Si", "Si", "Si", "Si", "Si", "Si", "Gd", "Gd", "Gd", "Gd", "Gd", "Gd", "Si", "Si", "Si", "Si", "Si", "Si"], "cartesian_positions_angstrom": [[-6.462, 3.499, -14.705], [0.756, 3.62, -14.637], [-1.292, 6.714, -14.476], [-4.998, 6.523, -13.52], [-2.642, 3.765, -13.329], [-0.612, 0.566, -13.304], [-7.428, 5.132, -12.54], [-5.407, 3.971, -12.209], [-0.054, 4.994, -12.08], [-3.045, 7.875, -12.044], [-3.002, 1.289, -11.894], [-4.908, 7.713, -10.418], [1.741, 4.662, -10.373], [-8.089, 4.654, -10.354], [-1.76, 4.627, -10.313], [-4.258, 4.584, -10.31], [-1.526, 7.688, -10.27], [-1.28, 1.524, -10.266], [-7.718, 3.096, -9.329], [-4.624, 6.164, -9.321], [1.512, 3.106, -9.302], [-1.53, 3.091, -9.24], [-1.564, 6.154, -9.223], [-4.568, 3.07, -9.22], [1.55, 6.144, -9.214], [-6.166, 3.094, -8.218], [-6.167, 6.137, -8.215], [0.006, 3.116, -8.16], [0.004, 6.149, -8.16], [-3.105, 6.182, -8.161], [-6.148, 9.232, -8.145], [-3.056, 3.064, -8.127], [-6.166, 4.617, -7.111], [-3.092, 7.721, -7.098], [-6.149, 7.676, -7.096], [0.01, 1.553, -7.085], [-3.087, 4.63, -7.079], [-3.072, 1.527, -7.067], [-0.001, 4.628, -7.064], [-4.628, 4.62, -5.995], [-4.624, 1.545, -5.991], [-7.692, 4.621, -5.992], [-4.62, 7.696, -5.99], [1.546, 4.615, -5.987], [-1.531, 1.538, -5.983], [-1.544, 4.626, -5.981], [-1.54, 3.081, -4.902], [-1.543, 6.164, -4.901], [-7.693, 6.157, -4.902], [1.545, 6.155, -4.901], [-4.622, 3.082, -4.906], [-4.619, 6.157, -4.905], [-7.697, 3.08, -4.905], [0.0, 0.0, -3.81], [0.0, 3.079, -3.81], [-6.157, 3.079, -3.81], [-6.157, 6.157, -3.81], [0.0, 6.157, -3.81], [-3.079, 3.079, -3.81], [-3.079, 6.157, -3.81], [0.0, 1.539, -2.721], [0.0, 4.618, -2.721], [-6.157, 4.618, -2.721], [-6.157, 7.696, -2.721], [-3.079, 1.539, -2.721], [-3.079, 4.618, -2.721], [-3.079, 7.696, -2.721], [-4.618, 7.696, -1.633], [-7.696, 4.618, -1.633], [-4.618, 1.539, -1.633], [-4.618, 4.618, -1.633], [1.539, 4.618, -1.633], [-1.539, 1.539, -1.633], [-1.539, 4.618, -1.633], [-7.696, 3.079, -0.544], [-7.696, 6.157, -0.544], [-4.618, 3.079, -0.544], [-4.618, 6.157, -0.544], [1.539, 6.157, -0.544], [-1.539, 3.079, -0.544], [-1.539, 6.157, -0.544], [-3.079, 6.157, 0.544], [-6.157, 3.079, 0.544], [0.0, 6.157, 0.544], [-3.079, 3.079, 0.544], [-6.157, 6.157, 0.544], [0.0, 0.0, 0.544], [0.0, 3.079, 0.544], [-3.079, 7.696, 1.633], [-6.157, 4.618, 1.633], [-3.079, 1.539, 1.633], [-3.079, 4.618, 1.633], [-6.157, 7.696, 1.633], [0.0, 1.539, 1.633], [0.0, 4.618, 1.633], [-1.539, 4.618, 2.721], [-4.618, 1.539, 2.721], [1.539, 4.618, 2.721], [-1.539, 1.539, 2.721], [-4.618, 4.618, 2.721], [-4.618, 7.696, 2.721], [-7.696, 4.618, 2.721], [-1.539, 6.157, 3.81], [-4.618, 3.079, 3.81], [1.539, 6.157, 3.81], [-1.539, 3.079, 3.81], [-4.618, 6.157, 3.81], [-7.696, 3.079, 3.81], [1.539, 3.079, 3.81], [0.002, 3.06, 4.899], [0.002, 6.153, 4.896], [-6.156, 6.147, 4.898], [0.003, 0.005, 4.901], [-3.081, 3.081, 4.893], [-3.083, 6.16, 4.897], [-6.155, 3.089, 4.9], [-6.154, 7.69, 5.969], [-0.007, 4.596, 5.977], [-3.064, 7.709, 5.98], [-3.063, 1.545, 5.983], [-3.113, 4.617, 5.989], [-6.166, 4.62, 6.019], [0.018, 1.534, 6.028], [-1.569, 4.611, 7.038], [-4.61, 7.718, 7.046], [1.544, 4.584, 7.045], [-4.594, 1.557, 7.067], [-1.538, 1.521, 7.091], [-4.64, 4.626, 7.124], [-7.678, 4.607, 7.155], [-1.524, 6.151, 8.103], [1.535, 6.102, 8.122], [-4.617, 6.205, 8.144], [-1.567, 3.088, 8.151], [-7.688, 3.057, 8.217], [-4.637, 3.076, 8.225], [-7.677, 6.157, 8.249], [-3.049, 6.446, 9.159], [-0.005, 5.853, 9.168], [-6.186, 8.982, 9.225], [-0.047, 3.307, 9.251], [-3.088, 3.068, 9.266], [-6.088, 6.533, 9.289], [-6.174, 2.785, 9.399], [-2.964, 4.828, 10.83], [-2.947, 1.285, 10.862], [-0.567, 1.506, 10.868], [-5.05, 5.878, 11.373], [-2.567, 7.444, 12.083], [-0.328, 4.501, 12.134], [-7.342, 4.399, 12.197], [-5.874, 7.543, 13.503], [-1.74, 1.35, 13.509], [-3.848, 4.401, 13.522], [-1.245, 6.072, 14.477], [-6.34, 2.938, 14.463], [0.884, 3.012, 14.443], [-1.424, 3.733, 15.064], [-3.529, 6.782, 15.122], [-8.593, 3.759, 15.088], [-3.975, 2.227, 16.233], [-6.034, 5.302, 16.221], [1.157, 5.325, 16.203], [-0.382, 2.245, 17.362], [-2.436, 5.309, 17.374], [-4.492, 8.398, 17.372], [0.087, 6.79, 18.481], [-5.043, 3.718, 18.489], [-7.094, 6.798, 18.472], [-2.754, 2.963, 19.085], [-4.812, 6.056, 19.089], [2.377, 6.055, 19.075], [-2.286, 7.526, 20.194], [-7.424, 4.464, 20.195], [-0.236, 4.432, 20.174], [-1.77, 1.344, 21.361], [-3.824, 4.452, 21.35], [-5.893, 7.557, 21.36], [-1.229, 5.994, 22.432], [-6.357, 2.977, 22.432], [0.864, 3.015, 22.477], [-1.427, 3.681, 23.035], [-3.544, 6.811, 23.083], [-8.607, 3.736, 23.121]]}, "structure_relaxed_in_r2scan": {"lattice_angstrom": [[3.079, 6.157, 0.0], [-9.236, 3.079, 0.0], [2.439, -1.329, 38.824]], "species": ["Gd", "Gd", "Gd", "Gd", "Gd", "Gd", "Si", "Si", "Si", "Si", "Si", "Si", "Si", "Si", "Si", "Si", "Si", "Si", "C", "C", "C", "C", "C", "C", "C", "Si", "Si", "Si", "Si", "Si", "Si", "Si", "C", "C", "C", "C", "C", "C", "C", "Si", "Si", "Si", "Si", "Si", "Si", "Si", "C", "C", "C", "C", "C", "C", "C", "Si", "Si", "Si", "Si", "Si", "Si", "Si", "C", "C", "C", "C", "C", "C", "C", "Si", "Si", "Si", "Si", "Si", "Si", "Si", "C", "C", "C", "C", "C", "C", "C", "Si", "Si", "Si", "Si", "Si", "Si", "Si", "C", "C", "C", "C", "C", "C", "C", "Si", "Si", "Si", "Si", "Si", "Si", "Si", "C", "C", "C", "C", "C", "C", "C", "Si", "Si", "Si", "Si", "Si", "Si", "Si", "C", "C", "C", "C", "C", "C", "C", "Si", "Si", "Si", "Si", "Si", "Si", "Si", "C", "C", "C", "C", "C", "C", "C", "Si", "Si", "Si", "Si", "Si", "Si", "Si", "Si", "Si", "Si", "Si", "Gd", "Gd", "Gd", "Gd", "Gd", "Gd", "Si", "Si", "Si", "Si", "Si", "Si", "Gd", "Gd", "Gd", "Gd", "Gd", "Gd", "Si", "Si", "Si", "Si", "Si", "Si", "Gd", "Gd", "Gd", "Gd", "Gd", "Gd", "Si", "Si", "Si", "Si", "Si", "Si"], "cartesian_positions_angstrom": [[-6.463, 3.488, -14.74], [0.746, 3.608, -14.663], [-1.318, 6.716, -14.493], [-4.995, 6.517, -13.514], [-2.58, 3.781, -13.34], [-0.587, 0.556, -13.309], [-7.395, 5.118, -12.521], [-5.324, 3.926, -12.255], [-0.022, 4.968, -12.065], [-3.075, 7.873, -12.038], [-2.98, 1.29, -11.892], [-4.914, 7.711, -10.414], [1.727, 4.66, -10.362], [-8.079, 4.659, -10.36], [-1.75, 4.627, -10.307], [-4.255, 4.577, -10.318], [-1.532, 7.682, -10.289], [-1.283, 1.525, -10.251], [-7.725, 3.094, -9.319], [-4.627, 6.157, -9.32], [1.511, 3.104, -9.281], [-1.527, 3.092, -9.224], [-1.56, 6.155, -9.216], [-4.573, 3.066, -9.22], [1.548, 6.144, -9.195], [-6.169, 3.092, -8.221], [-6.168, 6.126, -8.211], [0.005, 3.12, -8.152], [0.001, 6.151, -8.155], [-3.105, 6.184, -8.163], [-6.151, 9.231, -8.138], [-3.059, 3.059, -8.13], [-6.166, 4.611, -7.101], [-3.093, 7.72, -7.093], [-6.148, 7.671, -7.09], [0.01, 1.553, -7.074], [-3.088, 4.628, -7.078], [-3.073, 1.529, -7.056], [-0.004, 4.63, -7.052], [-4.626, 4.617, -5.996], [-4.626, 1.545, -5.992], [-7.693, 4.62, -5.991], [-4.62, 7.694, -5.991], [1.547, 4.615, -5.987], [-1.532, 1.539, -5.981], [-1.548, 4.627, -5.982], [-1.541, 3.082, -4.897], [-1.544, 6.164, -4.897], [-7.693, 6.156, -4.898], [1.546, 6.155, -4.897], [-4.622, 3.081, -4.901], [-4.619, 6.155, -4.902], [-7.698, 3.078, -4.902], [0.0, 0.0, -3.81], [0.0, 3.079, -3.81], [-6.157, 3.079, -3.81], [-6.157, 6.157, -3.81], [0.0, 6.157, -3.81], [-3.079, 3.079, -3.81], [-3.079, 6.157, -3.81], [0.0, 1.539, -2.721], [0.0, 4.618, -2.721], [-6.157, 4.618, -2.721], [-6.157, 7.696, -2.721], [-3.079, 1.539, -2.721], [-3.079, 4.618, -2.721], [-3.079, 7.696, -2.721], [-4.618, 7.696, -1.633], [-7.696, 4.618, -1.633], [-4.618, 1.539, -1.633], [-4.618, 4.618, -1.633], [1.539, 4.618, -1.633], [-1.539, 1.539, -1.633], [-1.539, 4.618, -1.633], [-7.696, 3.079, -0.544], [-7.696, 6.157, -0.544], [-4.618, 3.079, -0.544], [-4.618, 6.157, -0.544], [1.539, 6.157, -0.544], [-1.539, 3.079, -0.544], [-1.539, 6.157, -0.544], [-3.079, 6.157, 0.544], [-6.157, 3.079, 0.544], [0.0, 6.157, 0.544], [-3.079, 3.079, 0.544], [-6.157, 6.157, 0.544], [0.0, 0.0, 0.544], [0.0, 3.079, 0.544], [-3.079, 7.696, 1.633], [-6.157, 4.618, 1.633], [-3.079, 1.539, 1.633], [-3.079, 4.618, 1.633], [-6.157, 7.696, 1.633], [0.0, 1.539, 1.633], [0.0, 4.618, 1.633], [-1.539, 4.618, 2.721], [-4.618, 1.539, 2.721], [1.539, 4.618, 2.721], [-1.539, 1.539, 2.721], [-4.618, 4.618, 2.721], [-4.618, 7.696, 2.721], [-7.696, 4.618, 2.721], [-1.539, 6.157, 3.81], [-4.618, 3.079, 3.81], [1.539, 6.157, 3.81], [-1.539, 3.079, 3.81], [-4.618, 6.157, 3.81], [-7.696, 3.079, 3.81], [1.539, 3.079, 3.81], [0.001, 3.062, 4.901], [0.001, 6.155, 4.896], [-6.156, 6.147, 4.9], [0.002, 0.005, 4.903], [-3.082, 3.083, 4.893], [-3.084, 6.162, 4.9], [-6.155, 3.092, 4.903], [-6.156, 7.691, 5.963], [-0.01, 4.598, 5.971], [-3.062, 7.713, 5.976], [-3.063, 1.548, 5.971], [-3.114, 4.619, 5.981], [-6.166, 4.621, 6.013], [0.018, 1.534, 6.02], [-1.575, 4.614, 7.032], [-4.609, 7.722, 7.038], [1.54, 4.587, 7.039], [-4.59, 1.56, 7.06], [-1.539, 1.525, 7.081], [-4.642, 4.631, 7.122], [-7.678, 4.608, 7.151], [-1.524, 6.153, 8.086], [1.52, 6.11, 8.11], [-4.617, 6.214, 8.131], [-1.563, 3.088, 8.138], [-7.691, 3.058, 8.201], [-4.638, 3.078, 8.207], [-7.672, 6.158, 8.24], [-3.043, 6.469, 9.153], [-0.022, 5.859, 9.17], [-6.194, 8.988, 9.212], [-0.035, 3.29, 9.241], [-3.09, 3.067, 9.249], [-6.09, 6.541, 9.289], [-6.171, 2.795, 9.39], [-2.958, 4.83, 10.81], [-2.946, 1.316, 10.856], [-0.583, 1.473, 10.858], [-5.066, 5.847, 11.343], [-2.568, 7.428, 12.09], [-0.301, 4.486, 12.123], [-7.36, 4.364, 12.204], [-5.888, 7.539, 13.489], [-1.754, 1.361, 13.522], [-3.833, 4.389, 13.521], [-1.245, 6.063, 14.47], [-6.336, 2.934, 14.482], [0.881, 3.01, 14.432], [-1.405, 3.74, 15.078], [-3.527, 6.78, 15.11], [-8.581, 3.78, 15.097], [-3.957, 2.236, 16.232], [-6.03, 5.316, 16.22], [1.172, 5.333, 16.213], [-0.372, 2.25, 17.395], [-2.424, 5.317, 17.382], [-4.484, 8.404, 17.385], [0.105, 6.8, 18.511], [-5.029, 3.728, 18.517], [-7.077, 6.809, 18.504], [-2.757, 2.959, 19.11], [-4.813, 6.045, 19.115], [2.381, 6.05, 19.109], [-2.294, 7.521, 20.22], [-7.422, 4.448, 20.24], [-0.228, 4.43, 20.207], [-1.776, 1.342, 21.419], [-3.82, 4.444, 21.397], [-5.884, 7.55, 21.409], [-1.242, 5.995, 22.476], [-6.364, 2.956, 22.508], [0.857, 2.999, 22.534], [-1.404, 3.698, 23.1], [-3.543, 6.796, 23.136], [-8.613, 3.733, 23.196]]}}, {"contact_face": "(100)", "contact_strains_percent": [7.0, 6.3], "area_angstrom2": 75.8, "formula": "C80Gd24Si110", "electron_barrier_eV": 0.67, "hole_barrier_eV": 1.55, "interface_energy_J_per_m2": 1.76, "rough_electron_barriers_at_the_semiconductors_upper_and_lower_faces_from_the_field_in_its_middle_eV": [0.75, 0.59], "k_mesh": [4, 2, 1], "largest_force_eV_per_angstrom": 0.118, "relaxation_settled": true, "thickest_mixed_layer_angstrom": 0.0, "contact_atoms": 45, "contact_atoms_over_3.6_angstrom_from_the_semiconductors": 31, "structure_from_the_learned_potential": {"lattice_angstrom": [[6.157, 0.0, 0.0], [0.0, 12.314, 0.0], [-0.077, 6.14, 38.492]], "species": ["Si", "Si", "Si", "Si", "Si", "Si", "Gd", "Gd", "Gd", "Gd", "Gd", "Gd", "Si", "Si", "Si", "Si", "Si", "Si", "Si", "Si", "C", "C", "C", "C", "C", "C", "C", "C", "Si", "Si", "Si", "Si", "Si", "Si", "Si", "Si", "C", "C", "C", "C", "C", "C", "C", "C", "Si", "Si", "Si", "Si", "Si", "Si", "Si", "Si", "C", "C", "C", "C", "C", "C", "C", "C", "Si", "Si", "Si", "Si", "Si", "Si", "Si", "Si", "C", "C", "C", "C", "C", "C", "C", "C", "Si", "Si", "Si", "Si", "Si", "Si", "Si", "Si", "C", "C", "C", "C", "C", "C", "C", "C", "Si", "Si", "Si", "Si", "Si", "Si", "Si", "Si", "C", "C", "C", "C", "C", "C", "C", "C", "Si", "Si", "Si", "Si", "Si", "Si", "Si", "Si", "C", "C", "C", "C", "C", "C", "C", "C", "Si", "Si", "Si", "Si", "Si", "Si", "Si", "Si", "C", "C", "C", "C", "C", "C", "C", "C", "Si", "Si", "Si", "Si", "Si", "Si", "Si", "Si", "C", "C", "C", "C", "C", "C", "C", "C", "Si", "Si", "Si", "Si", "Si", "Si", "Si", "Si", "C", "C", "C", "C", "C", "C", "C", "C", "Si", "Si", "Si", "Si", "Si", "Si", "Si", "Si", "Si", "Si", "Si", "Si", "Gd", "Gd", "Gd", "Gd", "Gd", "Gd", "Si", "Si", "Si", "Si", "Si", "Si", "Gd", "Gd", "Gd", "Gd", "Gd", "Gd", "Si", "Si", "Si", "Si", "Si", "Si", "Gd", "Gd", "Gd", "Gd", "Gd", "Gd"], "cartesian_positions_angstrom": [[1.495, 6.164, -14.725], [1.496, 10.308, -14.584], [1.493, 2.024, -14.583], [3.038, 4.214, -14.271], [3.039, 8.106, -14.27], [2.998, 12.318, -13.954], [0.014, 8.133, -13.107], [0.013, 4.196, -13.11], [0.023, 0.002, -12.723], [3.061, 6.16, -12.026], [3.053, 9.763, -11.964], [3.052, 2.56, -11.963], [1.225, 7.768, -10.394], [1.224, 4.554, -10.393], [4.92, 7.766, -10.391], [4.92, 4.557, -10.389], [4.963, 10.895, -10.264], [4.961, 1.428, -10.26], [1.2, 10.904, -10.256], [1.196, 1.42, -10.254], [1.534, 6.162, -9.369], [4.619, 6.162, -9.365], [1.531, 9.274, -9.284], [4.625, 9.274, -9.283], [1.531, 3.051, -9.281], [4.625, 3.051, -9.28], [4.64, 0.004, -9.112], [1.515, 12.319, -9.099], [3.077, 6.161, -8.264], [6.157, 6.162, -8.219], [3.078, 9.258, -8.208], [3.077, 3.064, -8.206], [0.001, 9.26, -8.155], [0.001, 3.064, -8.154], [3.08, 0.004, -8.116], [6.155, 12.319, -8.027], [3.078, 7.692, -7.146], [3.077, 4.629, -7.145], [-0.0, 7.69, -7.113], [-0.001, 4.634, -7.112], [3.079, 10.757, -7.067], [3.078, 1.564, -7.067], [-0.002, 1.571, -7.021], [6.156, 10.752, -7.021], [4.611, 7.69, -6.013], [1.545, 7.69, -6.013], [4.611, 4.629, -6.013], [1.545, 4.629, -6.013], [1.548, 10.761, -5.966], [1.548, 1.558, -5.966], [4.608, 10.76, -5.965], [4.608, 1.558, -5.964], [1.543, 0.002, -4.897], [1.543, 3.099, -4.901], [1.542, 6.159, -4.915], [1.543, 9.219, -4.901], [4.613, 0.002, -4.897], [4.613, 3.099, -4.9], [4.614, 6.159, -4.915], [4.613, 9.218, -4.9], [3.079, 9.236, -3.81], [3.079, 0.0, -3.81], [3.079, 3.079, -3.81], [3.079, 6.157, -3.81], [6.157, 9.236, -3.81], [6.157, 0.0, -3.81], [6.157, 3.079, -3.81], [0.0, 6.157, -3.81], [3.079, 10.775, -2.721], [3.079, 1.539, -2.721], [3.079, 4.618, -2.721], [3.079, 7.696, -2.721], [6.157, 10.775, -2.721], [6.157, 1.539, -2.721], [6.157, 4.618, -2.721], [0.0, 7.696, -2.721], [4.618, 7.696, -1.633], [4.618, 10.775, -1.633], [4.618, 1.539, -1.633], [4.618, 4.618, -1.633], [1.539, 7.696, -1.633], [1.539, 10.775, -1.633], [1.539, 1.539, -1.633], [1.539, 4.618, -1.633], [4.618, 9.236, -0.544], [4.618, 0.0, -0.544], [4.618, 3.079, -0.544], [4.618, 6.157, -0.544], [1.539, 9.236, -0.544], [1.539, 0.0, -0.544], [1.539, 3.079, -0.544], [1.539, 6.157, -0.544], [0.0, 6.157, 0.544], [0.0, 9.236, 0.544], [0.0, 0.0, 0.544], [0.0, 3.079, 0.544], [3.079, 6.157, 0.544], [3.079, 9.236, 0.544], [3.079, 0.0, 0.544], [3.079, 3.079, 0.544], [0.0, 7.696, 1.633], [0.0, 10.775, 1.633], [0.0, 1.539, 1.633], [0.0, 4.618, 1.633], [3.079, 7.696, 1.633], [3.079, 10.775, 1.633], [3.079, 1.539, 1.633], [3.079, 4.618, 1.633], [1.539, 4.618, 2.721], [1.539, 7.696, 2.721], [1.539, 10.775, 2.721], [1.539, 1.539, 2.721], [4.618, 4.618, 2.721], [4.618, 7.696, 2.721], [4.618, 10.775, 2.721], [4.618, 1.539, 2.721], [1.539, 6.157, 3.81], [1.539, 9.236, 3.81], [1.539, 0.0, 3.81], [1.539, 3.079, 3.81], [4.618, 6.157, 3.81], [4.618, 9.236, 3.81], [4.618, 0.0, 3.81], [4.618, 3.079, 3.81], [3.079, 3.092, 4.9], [3.078, 6.156, 4.903], [3.079, 9.218, 4.9], [3.078, -0.003, 4.895], [6.158, 3.092, 4.9], [6.159, 6.156, 4.903], [6.158, 9.218, 4.9], [0.001, -0.002, 4.895], [3.078, 1.55, 5.971], [0.001, 1.55, 5.972], [6.158, 10.759, 5.971], [3.079, 10.758, 5.972], [3.077, 7.677, 6.01], [0.002, 4.632, 6.008], [3.077, 4.633, 6.009], [0.002, 7.678, 6.009], [1.54, 1.558, 7.051], [4.619, 10.755, 7.049], [4.618, 1.552, 7.049], [1.54, 10.747, 7.051], [4.619, 7.667, 7.106], [4.619, 4.64, 7.105], [1.54, 4.635, 7.114], [1.54, 7.67, 7.115], [1.54, -0.004, 8.081], [4.619, 12.31, 8.097], [4.619, 9.217, 8.153], [4.618, 3.089, 8.152], [1.539, 3.087, 8.178], [1.541, 9.218, 8.179], [4.618, 6.153, 8.265], [1.541, 6.152, 8.27], [3.065, -0.006, 9.151], [0.016, 12.309, 9.152], [6.138, 3.079, 9.254], [3.1, 9.222, 9.255], [3.099, 3.08, 9.253], [6.138, 9.224, 9.254], [3.079, 6.15, 9.396], [0.002, 6.152, 9.394], [3.089, 10.803, 10.248], [3.089, 1.5, 10.248], [6.148, 1.498, 10.251], [6.148, 10.805, 10.251], [6.148, 4.557, 10.452], [3.09, 4.555, 10.455], [6.147, 7.748, 10.452], [3.089, 7.746, 10.455], [1.541, 10.626, 11.279], [1.542, 1.675, 11.28], [4.617, 1.203, 11.312], [4.616, 11.097, 11.315], [1.539, 4.262, 11.569], [1.538, 8.037, 11.571], [4.622, 4.474, 11.599], [4.621, 7.828, 11.602], [1.541, -0.007, 12.983], [4.604, 2.606, 13.143], [4.605, 9.696, 13.145], [4.599, 6.148, 13.247], [1.529, 6.15, 14.045], [1.528, 2.494, 14.063], [1.526, 9.805, 14.062], [4.509, 12.306, 14.554], [4.508, 4.22, 15.351], [4.51, 8.069, 15.348], [1.57, 12.305, 16.176], [1.458, 4.24, 16.311], [1.462, 8.062, 16.313], [3.045, 10.355, 16.741], [3.058, 1.924, 16.739], [2.92, 6.147, 16.951], [6.099, 10.29, 17.808], [6.099, 1.998, 17.807], [6.042, 6.147, 17.982], [2.999, 8.256, 18.999], [3.004, 12.301, 18.989], [2.999, 4.035, 18.996], [6.03, 8.217, 20.05], [6.085, 12.298, 19.975], [6.033, 4.068, 20.048], [4.587, 10.238, 20.591], [4.587, 2.055, 20.592], [4.509, 6.148, 20.665], [1.437, 10.218, 21.641], [1.438, 2.07, 21.64], [1.445, 6.145, 21.708], [4.528, 8.167, 22.832], [4.589, 12.303, 22.704], [4.529, 4.124, 22.831]]}, "structure_relaxed_in_r2scan": {"lattice_angstrom": [[6.157, 0.0, 0.0], [0.0, 12.314, 0.0], [-0.072, 6.141, 38.69]], "species": ["Si", "Si", "Si", "Si", "Si", "Si", "Gd", "Gd", "Gd", "Gd", "Gd", "Gd", "Si", "Si", "Si", "Si", "Si", "Si", "Si", "Si", "C", "C", "C", "C", "C", "C", "C", "C", "Si", "Si", "Si", "Si", "Si", "Si", "Si", "Si", "C", "C", "C", "C", "C", "C", "C", "C", "Si", "Si", "Si", "Si", "Si", "Si", "Si", "Si", "C", "C", "C", "C", "C", "C", "C", "C", "Si", "Si", "Si", "Si", "Si", "Si", "Si", "Si", "C", "C", "C", "C", "C", "C", "C", "C", "Si", "Si", "Si", "Si", "Si", "Si", "Si", "Si", "C", "C", "C", "C", "C", "C", "C", "C", "Si", "Si", "Si", "Si", "Si", "Si", "Si", "Si", "C", "C", "C", "C", "C", "C", "C", "C", "Si", "Si", "Si", "Si", "Si", "Si", "Si", "Si", "C", "C", "C", "C", "C", "C", "C", "C", "Si", "Si", "Si", "Si", "Si", "Si", "Si", "Si", "C", "C", "C", "C", "C", "C", "C", "C", "Si", "Si", "Si", "Si", "Si", "Si", "Si", "Si", "C", "C", "C", "C", "C", "C", "C", "C", "Si", "Si", "Si", "Si", "Si", "Si", "Si", "Si", "C", "C", "C", "C", "C", "C", "C", "C", "Si", "Si", "Si", "Si", "Si", "Si", "Si", "Si", "Si", "Si", "Si", "Si", "Gd", "Gd", "Gd", "Gd", "Gd", "Gd", "Si", "Si", "Si", "Si", "Si", "Si", "Gd", "Gd", "Gd", "Gd", "Gd", "Gd", "Si", "Si", "Si", "Si", "Si", "Si", "Gd", "Gd", "Gd", "Gd", "Gd", "Gd"], "cartesian_positions_angstrom": [[1.527, 6.162, -14.818], [1.506, 10.297, -14.696], [1.506, 2.024, -14.694], [3.08, 4.184, -14.343], [3.081, 8.139, -14.344], [2.999, 12.318, -14.039], [0.036, 8.13, -13.117], [0.035, 4.194, -13.118], [0.086, 0.003, -12.714], [3.056, 6.16, -12.105], [3.038, 9.819, -12.05], [3.038, 2.503, -12.048], [1.249, 7.767, -10.392], [1.249, 4.551, -10.392], [4.898, 7.766, -10.4], [4.898, 4.553, -10.4], [4.963, 10.873, -10.286], [4.962, 1.445, -10.286], [1.202, 10.889, -10.263], [1.201, 1.429, -10.263], [1.531, 6.159, -9.358], [4.622, 6.159, -9.357], [1.516, 9.264, -9.261], [4.638, 9.262, -9.266], [1.516, 3.054, -9.261], [4.638, 3.056, -9.265], [4.631, 0.002, -9.138], [1.517, 12.316, -9.107], [3.078, 6.159, -8.252], [6.154, 6.158, -8.208], [3.078, 9.251, -8.207], [3.079, 3.067, -8.207], [-0.003, 9.251, -8.14], [-0.003, 3.066, -8.14], [3.079, 0.001, -8.135], [6.149, 12.316, -8.047], [3.078, 7.69, -7.13], [3.078, 4.627, -7.13], [-0.001, 7.684, -7.094], [-0.001, 4.632, -7.094], [3.079, 10.762, -7.068], [3.079, 1.555, -7.068], [-0.004, 1.56, -7.018], [6.153, 10.756, -7.018], [4.61, 7.689, -6.007], [1.546, 7.689, -6.008], [4.609, 4.627, -6.007], [1.546, 4.627, -6.007], [1.548, 10.764, -5.971], [1.548, 1.552, -5.971], [4.606, 10.762, -5.968], [4.606, 1.554, -5.968], [1.544, 0.0, -4.894], [1.543, 3.093, -4.898], [1.544, 6.158, -4.908], [1.543, 9.222, -4.898], [4.612, 0.001, -4.893], [4.613, 3.094, -4.897], [4.613, 6.158, -4.908], [4.613, 9.221, -4.897], [3.079, 9.236, -3.81], [3.079, 0.0, -3.81], [3.079, 3.079, -3.81], [3.079, 6.157, -3.81], [6.157, 9.236, -3.81], [6.157, 0.0, -3.81], [6.157, 3.079, -3.81], [0.0, 6.157, -3.81], [3.079, 10.775, -2.721], [3.079, 1.539, -2.721], [3.079, 4.618, -2.721], [3.079, 7.696, -2.721], [6.157, 10.775, -2.721], [6.157, 1.539, -2.721], [6.157, 4.618, -2.721], [0.0, 7.696, -2.721], [4.618, 7.696, -1.633], [4.618, 10.775, -1.633], [4.618, 1.539, -1.633], [4.618, 4.618, -1.633], [1.539, 7.696, -1.633], [1.539, 10.775, -1.633], [1.539, 1.539, -1.633], [1.539, 4.618, -1.633], [4.618, 9.236, -0.544], [4.618, 0.0, -0.544], [4.618, 3.079, -0.544], [4.618, 6.157, -0.544], [1.539, 9.236, -0.544], [1.539, 0.0, -0.544], [1.539, 3.079, -0.544], [1.539, 6.157, -0.544], [0.0, 6.157, 0.544], [0.0, 9.236, 0.544], [0.0, 0.0, 0.544], [0.0, 3.079, 0.544], [3.079, 6.157, 0.544], [3.079, 9.236, 0.544], [3.079, 0.0, 0.544], [3.079, 3.079, 0.544], [0.0, 7.696, 1.633], [0.0, 10.775, 1.633], [0.0, 1.539, 1.633], [0.0, 4.618, 1.633], [3.079, 7.696, 1.633], [3.079, 10.775, 1.633], [3.079, 1.539, 1.633], [3.079, 4.618, 1.633], [1.539, 4.618, 2.721], [1.539, 7.696, 2.721], [1.539, 10.775, 2.721], [1.539, 1.539, 2.721], [4.618, 4.618, 2.721], [4.618, 7.696, 2.721], [4.618, 10.775, 2.721], [4.618, 1.539, 2.721], [1.539, 6.157, 3.81], [1.539, 9.236, 3.81], [1.539, 0.0, 3.81], [1.539, 3.079, 3.81], [4.618, 6.157, 3.81], [4.618, 9.236, 3.81], [4.618, 0.0, 3.81], [4.618, 3.079, 3.81], [3.079, 3.094, 4.902], [3.077, 6.156, 4.905], [3.079, 9.219, 4.902], [3.078, -0.001, 4.895], [6.157, 3.094, 4.902], [6.159, 6.156, 4.905], [6.157, 9.219, 4.902], [0.001, -0.001, 4.895], [3.079, 1.551, 5.968], [0.001, 1.551, 5.968], [6.158, 10.761, 5.968], [3.079, 10.761, 5.968], [3.078, 7.678, 6.008], [0.002, 4.634, 6.008], [3.078, 4.634, 6.008], [0.002, 7.678, 6.009], [1.54, 1.559, 7.048], [4.618, 10.759, 7.047], [4.618, 1.552, 7.048], [1.54, 10.751, 7.048], [4.618, 7.667, 7.109], [4.618, 4.643, 7.108], [1.54, 4.636, 7.116], [1.54, 7.674, 7.116], [1.54, -0.002, 8.076], [4.619, 12.312, 8.097], [4.618, 9.222, 8.142], [4.618, 3.087, 8.143], [1.54, 3.086, 8.172], [1.54, 9.224, 8.172], [4.619, 6.154, 8.268], [1.541, 6.155, 8.263], [3.061, -0.003, 9.148], [0.02, 12.311, 9.149], [6.136, 3.083, 9.245], [3.1, 9.225, 9.245], [3.1, 3.084, 9.245], [6.136, 9.226, 9.245], [3.073, 6.155, 9.398], [0.008, 6.154, 9.397], [3.089, 10.804, 10.24], [3.089, 1.504, 10.241], [6.151, 1.503, 10.242], [6.151, 10.805, 10.241], [6.155, 4.552, 10.445], [3.083, 4.552, 10.448], [6.154, 7.757, 10.445], [3.083, 7.756, 10.449], [1.542, 10.618, 11.264], [1.542, 1.69, 11.266], [4.619, 1.206, 11.302], [4.619, 11.101, 11.302], [1.539, 4.246, 11.568], [1.539, 8.062, 11.566], [4.62, 4.465, 11.569], [4.62, 7.842, 11.57], [1.519, -0.005, 12.931], [4.625, 2.616, 13.103], [4.622, 9.691, 13.105], [4.652, 6.152, 13.188], [1.542, 6.152, 14.074], [1.557, 2.455, 14.09], [1.554, 9.847, 14.084], [4.524, 12.311, 14.394], [4.517, 4.247, 15.342], [4.517, 8.054, 15.339], [1.549, 12.303, 16.289], [1.404, 4.227, 16.34], [1.415, 8.087, 16.344], [3.024, 10.36, 16.75], [3.048, 1.911, 16.748], [2.903, 6.151, 16.957], [6.047, 10.303, 17.855], [6.051, 1.991, 17.853], [5.966, 6.15, 17.993], [2.956, 8.274, 19.035], [2.98, 12.302, 19.035], [2.958, 4.018, 19.027], [6.038, 8.212, 20.103], [6.103, 12.304, 20.048], [6.037, 4.082, 20.1], [4.584, 10.249, 20.65], [4.584, 2.043, 20.648], [4.487, 6.144, 20.692], [1.472, 10.203, 21.706], [1.472, 2.089, 21.704], [1.449, 6.145, 21.774], [4.566, 8.161, 22.885], [4.63, 12.303, 22.804], [4.567, 4.128, 22.885]]}}], "notes_on_the_results": {"notes": ["the search could add or remove atoms at the chemical potentials given, as if from a reservoir, and the interface energy includes what that gained; had the two crystals been their only source, with pure elements left over, the same cells would give 2.27 J/m², or less if those elements reacted in turn"]}, "run_times": ["structure search with the learned potential PET-MAD, 2 runs (184 to 214 atoms): 631 to 1,030 s each on 16 vCPUs (AMD EPYC, Intel Xeon).", "r²SCAN relaxation in our DFT code, 2 runs (184 to 214 atoms): 313 to 392 s each on 16 vCPUs (AMD EPYC, Intel Xeon).", "r²SCAN single point in our DFT code, 2 runs (184 to 214 atoms): 339 to 575 s each on 16 vCPUs (AMD EPYC, Intel Xeon)."]}